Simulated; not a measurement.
{"material": "amorphous In₄₇Sn₃₁Ga₂₂ oxide", "family": "amorphous oxide semiconductors", "design": {"base": "In", "second": "Sn", "second_percent": 31, "third": "Ga", "third_percent": 22, "fourth": null, "fourth_percent": 0}, "nominal_atomic_percent": {"Ga": 8.29, "In": 17.7, "O": 62.34, "Sn": 11.68}, "method": "One cell of this glass, which learned potentials quenched from the melt and DFT then relaxed. One cell's values scatter about the glass's. Springs kept the hot anions from pairing. So fast a quench leaves more disorder than a real glass has, and the composition may really crystallise or unmix. VASP then calculated the cells in r²SCAN+rVV10 at one k-point, without spin. A cell counts as relaxed if no force is over 0.15 eV/Å. A learned potential proposes how the ions follow a strain or a field, and directions in which it slides are pinned. That can leave one cell's modulus a fifth too high. The moduli are Voigt's averages, an upper bound. Neighbours are counted within 1.32 times the cation's usual distance to its three nearest anions, and their means are over the cations. The mean bond length averages each kind of bond's median. The formation energy is from the elements' crystals and molecules, whose runs had their own cutoff and k-meshes, with no correction. The electrons' responses are plain r²SCAN's. ε∞ is from our DFT code, by perturbation theory on a 3×3×3 mesh, with the cells as VASP had relaxed them. The ions' part of κ is VASP's, with Born charges from a finite field at one k-point. The spectrum is VASP's, of independent electrons on a 3×3×3 mesh, with the empty bands raised by HSE06's shift. Tauc's line is fitted where α is 30,000 to 200,000 per cm, and no gap is given where it ends well below the cells' lowest transitions. The index is at 633 nm, from our DFT code's ε∞, with that spectrum's dispersion.", "check_against_measurements": {"summary": "Against measurements on dense films and bulk glasses of oxides and oxynitrides, this method's mean error, and its root-mean-square error in a change, were: density 1% low and 5% (45 cases); Young's modulus 18% low and 21% (29 cases); index 1% high and 3% (34 cases); dielectric constant κ 3% low and 37% (76 cases); Tauc gap 13% low and 23% (31 cases, and 1 with no value). Over amorphous materials of all sorts, they were 1% high and 2% for 50 bond lengths, and 1% high and 13% for 53 coordination numbers. No formation energy or thermal conductivity was compared. Those cases had ε∞ from VASP's finite field at one k-point, so the index and κ with our DFT code's ε∞ haven't been compared with measurements.", "properties": {"density": {"bar": "met", "least_change_taken_as_resolved": "12%"}, "Young's modulus": {"bar": "missed, with an error in a change of 21% (23% among films), against a bar of 11% and 64% for predicting no change", "least_change_taken_as_resolved": "26%"}, "refractive index": {"bar": "missed, with an error in a change of 4.1% among films, against a bar of 3.5% and 19% for predicting no change", "least_change_taken_as_resolved": "7%"}, "dielectric constant κ": {"bar": "missed, with an error in a change of 37% (45% among films), against a bar of 15% and 90% for predicting no change", "least_change_taken_as_resolved": "57%"}, "mean bond length": {"bar": "missed, with an error in a change of 2.7% among films, against a bar of 2% and 22% for predicting no change", "least_change_taken_as_resolved": "4%"}, "mean coordination number": {"bar": "missed, with an error in a change of 13% (15% among films), against a bar of 10% and 69% for predicting no change", "least_change_taken_as_resolved": "17%"}}}, "atoms_in_the_cell": {"Ga": 8, "In": 18, "O": 63, "Sn": 12}, "density_g_per_cm3": 6.574, "youngs_modulus_gpa": 122.111, "mean_coordination": 5.5, "mean_bond_length_angstrom": 2.075, "formation_energy_ev_per_atom": -1.827, "static_dielectric_constant": 14.717, "refractive_index": 2.139, "bulk_modulus_gpa": 114.537, "shear_modulus_gpa": 46.173, "electronic_dielectric_constant": 4.322, "hse06_gap_between_levels_at_gamma_ev": 2.176, "failures": [], "structure_from_the_learned_potential": {"cubic_cell_side_angstrom": 10.871, "positions_angstrom": {"Ga": [[1.837, 7.382, 1.947], [1.309, 5.017, 10.867], [1.1, 0.236, 3.139], [2.143, 2.877, 8.129], [10.024, 2.487, 9.66], [4.662, 2.286, 9.789], [3.448, 1.664, 5.153], [9.96, 9.12, 3.071]], "In": [[5.948, 6.452, 1.418], [1.978, 1.136, 0.11], [6.245, 7.484, 7.396], [9.727, 10.598, 0.081], [2.047, 9.36, 5.544], [3.968, 10.01, 2.563], [6.328, 9.904, 10.132], [0.841, 3.489, 5.34], [3.987, 3.748, 1.868], [10.747, 0.407, 7.753], [3.756, 10.588, 8.189], [7.676, 7.046, 3.918], [6.526, 1.876, 6.937], [1.204, 8.828, 9.116], [0.39, 6.629, 4.56], [7.077, 10.132, 2.378], [7.513, 2.471, 0.962], [8.793, 9.58, 5.93]], "O": [[5.414, 3.583, 6.202], [4.909, 6.41, 5.981], [6.197, 3.264, 10.275], [4.854, 9.08, 7.254], [8.995, 2.632, 2.52], [1.505, 7.428, 6.174], [0.673, 10.626, 9.911], [0.186, 4.684, 3.744], [3.941, 3.442, 8.502], [2.081, 2.163, 6.319], [5.599, 10.716, 3.743], [9.697, 8.442, 10.593], [0.418, 1.96, 3.588], [10.077, 0.399, 5.776], [3.287, 6.452, 8.49], [7.508, 5.123, 4.809], [1.895, 4.017, 1.466], [9.513, 7.844, 4.619], [0.732, 9.418, 3.967], [1.844, 6.788, 0.15], [4.353, 5.5, 0.523], [2.304, 0.037, 1.763], [10.723, 5.303, 6.38], [0.208, 7.036, 8.841], [7.78, 0.347, 0.64], [0.163, 2.229, 0.39], [2.463, 4.694, 6.525], [10.498, 5.124, 0.839], [10.479, 10.569, 1.992], [6.116, 3.257, 2.23], [4.927, 5.244, 3.287], [5.907, 5.671, 8.461], [7.371, 8.778, 8.687], [5.523, 0.743, 9.033], [8.747, 3.533, 10.422], [2.635, 0.228, 4.346], [3.801, 2.182, 0.518], [0.287, 2.427, 8.204], [4.584, 0.779, 6.34], [9.672, 3.06, 5.597], [9.209, 0.877, 9.206], [2.308, 6.586, 3.576], [7.868, 3.525, 7.707], [5.835, 7.705, 3.12], [7.867, 5.885, 2.01], [1.404, 4.488, 9.128], [0.001, 7.483, 2.267], [9.964, 9.182, 7.653], [8.571, 10.515, 3.851], [2.811, 1.357, 9.091], [3.91, 8.844, 4.65], [7.177, 10.846, 6.526], [1.771, 10.131, 7.429], [6.996, 8.394, 5.546], [4.064, 2.832, 3.908], [5.442, 10.218, 1.092], [8.395, 8.445, 2.164], [5.692, 7.768, 10.607], [3.182, 9.065, 9.691], [7.231, 2.188, 4.861], [8.304, 6.44, 7.323], [8.329, 6.256, 10.073], [3.466, 8.136, 1.673]], "Sn": [[8.766, 4.697, 6.31], [4.217, 6.916, 4.162], [5.995, 3.669, 4.21], [9.093, 7.706, 8.757], [4.369, 4.967, 7.3], [5.589, 9.959, 5.58], [9.131, 1.583, 4.337], [7.366, 4.6, 9.352], [9.333, 6.821, 0.985], [10.84, 3.465, 2.114], [1.413, 5.992, 7.642], [3.777, 7.243, 10.387]]}}, "structure_relaxed_by_dft": {"cubic_cell_side_angstrom": 10.85, "positions_angstrom": {"Ga": [[1.839, 7.375, 1.953], [1.316, 5.025, 10.842], [1.091, 0.232, 3.123], [2.137, 2.881, 8.103], [9.997, 2.49, 9.631], [4.646, 2.285, 9.774], [3.439, 1.659, 5.137], [9.928, 9.099, 3.067]], "In": [[5.96, 6.436, 1.409], [1.976, 1.135, 0.111], [6.233, 7.47, 7.382], [9.709, 10.586, 0.08], [2.044, 9.343, 5.541], [3.958, 10.005, 2.559], [6.326, 9.902, 10.107], [0.834, 3.471, 5.322], [3.986, 3.745, 1.865], [10.736, 0.403, 7.726], [3.748, 10.57, 8.176], [7.655, 7.016, 3.926], [6.51, 1.862, 6.953], [1.206, 8.8, 9.139], [0.383, 6.618, 4.545], [7.043, 10.085, 2.365], [7.494, 2.453, 0.961], [8.773, 9.555, 5.919]], "O": [[5.407, 3.57, 6.199], [4.893, 6.402, 5.951], [6.175, 3.273, 10.273], [4.842, 9.06, 7.248], [8.978, 2.619, 2.515], [1.489, 7.415, 6.163], [0.676, 10.611, 9.895], [0.167, 4.679, 3.733], [3.933, 3.458, 8.492], [2.068, 2.141, 6.304], [5.591, 10.717, 3.735], [9.702, 8.432, 10.572], [0.44, 1.971, 3.571], [10.073, 0.385, 5.743], [3.274, 6.456, 8.464], [7.494, 5.098, 4.809], [1.898, 4.015, 1.461], [9.485, 7.828, 4.613], [0.74, 9.376, 3.953], [1.846, 6.809, 0.142], [4.35, 5.49, 0.513], [2.275, 10.827, 1.727], [10.697, 5.289, 6.373], [0.202, 7.014, 8.832], [7.761, 0.338, 0.639], [0.158, 2.225, 0.388], [2.453, 4.673, 6.509], [10.479, 5.121, 0.832], [10.436, 10.563, 1.998], [6.101, 3.224, 2.237], [4.955, 5.252, 3.268], [5.882, 5.667, 8.452], [7.363, 8.763, 8.672], [5.536, 0.763, 8.997], [8.727, 3.539, 10.413], [2.638, 0.223, 4.313], [3.797, 2.159, 0.54], [0.275, 2.431, 8.169], [4.571, 0.774, 6.331], [9.65, 3.04, 5.592], [9.184, 0.871, 9.176], [2.303, 6.549, 3.578], [7.851, 3.519, 7.708], [5.846, 7.72, 3.099], [7.87, 5.849, 2.024], [1.394, 4.483, 9.103], [10.847, 7.466, 2.265], [9.95, 9.161, 7.632], [8.535, 10.476, 3.84], [2.815, 1.362, 9.074], [3.906, 8.834, 4.647], [7.17, 10.82, 6.516], [1.769, 10.101, 7.428], [6.975, 8.367, 5.537], [4.033, 2.864, 3.911], [5.409, 10.226, 1.07], [8.373, 8.418, 2.131], [5.705, 7.764, 10.591], [3.192, 9.062, 9.694], [7.214, 2.175, 4.863], [8.289, 6.414, 7.326], [8.304, 6.256, 10.067], [3.493, 8.099, 1.72]], "Sn": [[8.751, 4.678, 6.308], [4.214, 6.92, 4.122], [5.987, 3.657, 4.21], [9.081, 7.695, 8.742], [4.359, 4.964, 7.271], [5.58, 9.94, 5.566], [9.103, 1.568, 4.324], [7.344, 4.602, 9.348], [9.315, 6.809, 0.984], [10.819, 3.463, 2.104], [1.403, 5.987, 7.618], [3.792, 7.23, 10.355]]}}, "run_times": ["r²SCAN response to a field in our DFT code, 4 runs (98 to 101 atoms): 28 to 30 s each on one H100."]}